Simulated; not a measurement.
{"formula": "Lu2Fe12P7", "space_group": "P-6", "property": "a calculation that gave no result", "of": {"calculation": "small strains"}, "method": {"name": "small strains, for the crystal as relaxed in r²SCAN", "program": "The DFT code for the ground state"}, "notes": ["The remaining notes are on the crystal's structure and ground state.", "r²SCAN puts the magnetic metals Cr, Fe and Co too low in energy beside many of their compounds, so one that has been made can seem unstable, most of all where that element is among its competing phases.", "A non-collinear magnetic order, of which none was calculated, may be lower.", "r²SCAN can give a metal moments that are too large, or that the real one lacks, and can choose the wrong order."], "caution": "The crystal's structure or ground state is in some doubt; see the notes after the results.", "structure": {"cell": {"a": 9.195, "c": 3.523}, "sites": [["Lu", "1a", 0, 0, 0], ["Lu", "1d", "1/3", "2/3", 0.5], ["Fe", "3j", 0.0963, 0.3836, 0], ["Fe", "3j", 0.394, 0.2225, 0], ["Fe", "3k", 0.0583, 0.7698, 0.5], ["Fe", "3k", 0.5399, 0.115, 0.5], ["P", "1e", "2/3", "1/3", 0], ["P", "3j", 0.0775, 0.62, 0], ["P", "3k", 0.261, 0.055, 0.5]], "relaxed_in": "r²SCAN", "starting_structure": "a calculated one from the Materials Project"}, "ground_state": {"method": "r²SCAN", "program": "dft", "energy_above_hull_meV_per_atom": 27, "magnetic_order": "antiferromagnetic"}, "notes_on_the_results": {"notes": ["A strained cell's calculation didn't finish.", "The remaining notes are on the crystal's structure and ground state.", "In its magnetic order, a distortion strains the crystal by up to 0.4% and shifts atoms by up to 0.05 Å, which is averaged out in the structure that is given."]}, "run_times": {"this_calculation": ["r²SCAN relaxation in a fixed cell for the elastic constants, 8 runs (42 atoms, 195 k-points, spin-polarised): from 3.9 min (6 steps) to 15 min (11 steps) on 16 vCPUs, summing to 75 min.", "r²SCAN relaxation in a fixed cell for the elastic constants, with its SCF unconverged (42 atoms, 195 k-points, spin-polarised, 2 steps): 1.8 h on 32 vCPUs (AMD EPYC).", "r²SCAN relaxation in a fixed cell for the elastic constants (42 atoms, 195 k-points, spin-polarised, 14 steps): 6.1 h on 32 vCPUs (AMD EPYC).", "r²SCAN relaxation in a fixed cell for the elastic constants, 2 runs (42 atoms, 195 k-points, spin-polarised): 3.0 h (7 steps) and 4.4 h (10 steps) on 16 vCPUs (AMD EPYC).", "r²SCAN single point for the elastic constants (42 atoms, 195 k-points, spin-polarised): 4.5 min on 16 vCPUs (Intel Xeon).", "r²SCAN relaxation in a fixed cell for the elastic constants, unfinished (42 atoms, 195 k-points, spin-polarised): 5.0 h on 16 vCPUs (AMD EPYC).", "Together these used 473 vCPU-hours."]}}